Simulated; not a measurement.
{"formula": "Sr2ScGaTe5", "space_group": "Cmc2_1", "property": "refractive index and optical absorption", "method": {"name": "r²SCAN+rVV10 by independent particles, moved to HSE06's gap, without excitons, local fields, phonons or spin–orbit coupling", "program": "dft", "known_error": "In our tests on 54 crystals with direct gaps over 1.2 eV, it missed the refractive index measured below the gap by 3% on average, while Abbe numbers were about a quarter too high, and absorption near the edge was often only half the measured."}, "notes": ["If p, d or f levels of Te form a band edge, spin–orbit coupling mixes them, which can shrink the spread between polarisations.", "The onsets share the error of HSE06's gap. In our tests on 150 semiconductors to which it gave 1 to 4 eV, HSE06 missed the measured gap by 0.3 eV on average, and was up to about 1 eV too narrow in ionic ones.", "The remaining notes are on the crystal's structure and ground state.", "Without spin–orbit coupling, a narrow gap in r²SCAN+rVV10 of a compound of Sb, Te, Hg or Tl can be too wide as well as too narrow.", "With spin–orbit coupling a gap in r²SCAN+rVV10 is usually too narrow, so it needn't be nearer the real one than the gap without."], "caution": "Some of these results are doubtful; see the notes after them.", "values": {"refractive_index_at_long_wavelengths": 2.88, "electronic_permittivity": 8.28, "refractive_index_at_589_nm": 3.28, "refractive_index_at_589_nm_by_polarisation": {"along a": 3.44, "along b": 3.17, "along c": 3.22}, "birefringence_at_long_wavelengths": 0.134, "birefringence_at_589_nm": 0.272, "abbe_number": null, "onset_of_direct_absorption_at_1_per_μm_eV": 1.35, "onset_above_band_gap_eV": 0.04, "onset_of_direct_absorption_at_10_per_μm_eV": 2.53, "direct_absorption_at_589_nm_per_μm": 6.9, "efficiency_of_an_ideal_solar_cell_0.5_μm_thick_by_direct_absorption_percent": 30.6}, "structure": {"cell": {"a": 4.292, "b": 19.579, "c": 13.624}, "sites": [["Sr", "4a", 0, 0.1202, 0], ["Sr", "4a", 0, 0.1281, 0.3635], ["Sc", "4a", 0, 0.207, 0.6594], ["Ga", "4a", 0, 0.4388, 0.2514], ["Te", "4a", 0, 0.0488, 0.6376], ["Te", "4a", 0, 0.2923, 0.0162], ["Te", "4a", 0, 0.3093, 0.313], ["Te", "4a", 0, 0.3523, 0.6796], ["Te", "4a", 0, 0.4983, 0.9162]], "relaxed_in": "r²SCAN+rVV10", "starting_structure": "a calculated one from the Alexandria database"}, "ground_state": {"method": "r²SCAN+rVV10", "program": "dft", "energy_above_hull_meV_per_atom": 16, "magnetic_order": "none"}, "notes_on_the_results": {"notes": ["Every transition is moved up by 0.35 eV, which makes the least direct gap 1.31 eV, as in HSE06. That is also its band gap.", "The transition across r²SCAN+rVV10's least direct gap, at Γ, is allowed: its Kane energy 2|p|²/m is 1.82 eV, as a mean over polarisations (1.5 along a, 0.69 along b and 3.3 along c). That is summed over the 3 transitions within about 0.03 eV of the lowest.", "Some polarisation reaches 1 per μm at 1.33 eV, and at 1.60 eV all of them do, a spread of 0.27 eV. By axis, it is first reached at 1.35 eV along a, 1.60 eV along b and 1.33 eV along c.", "Up to 8 eV, the mean ε₂, smoothed by 0.1 eV, has a peak of 10 at 5.4 eV.", "Light of 589 nm lies above the direct gap, so the index there is the real part of a complex one, which we haven't tested and which can change fast with the wavelength. The mean index rises by 0.3041 from 656 to 486 nm, for an Abbe number of 7.5, which doesn't count, since the crystal absorbs at or near those wavelengths.", "Sunlight (AM1.5G) offers 35.6 mA/cm² above the band gap of 1.31 eV, of which a film 500 nm thick on a mirror, with no reflection at its front, absorbs 32.8. With only the radiative loss of a perfect absorber with that gap, a film's efficiency would be 30.6%.", "Spin–orbit coupling, which is left out, narrows the least direct gap by 0.27 eV, and may move the onsets by as much. The absorption at 589 nm could then be much stronger."]}, "run_times": {"this_property": ["HSE06 single point with band energies (18 atoms, 24 k-points, bands at 2 k-points): 37 s on 32 vCPUs (AMD EPYC).", "r²SCAN+rVV10 single point with independent-particle optics (18 atoms, 81 k-points, 253 bands, k·p interpolation between the k-points): 77 s on 16 vCPUs (AMD EPYC).", "r²SCAN+rVV10 single point with independent-particle optics (18 atoms, 81 k-points, 1 k-point for the optics, 60 empty bands): 42 s on 16 vCPUs (AMD EPYC).", "Together these used 51 vCPU-minutes."]}}